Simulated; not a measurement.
{"formula": "Tl2Cu2SnS4", "space_group": "Ibam", "property": "an insulator's optical gap, which is its quasiparticle gap less the exciton's binding", "method": {"name": "G₀W₀ with the Wannier–Mott model, starting from the crystal as relaxed in r²SCAN", "program": "dft", "as_run": ["Optical gap by G₀W₀, with the Wannier–Mott model in place of the Bethe–Salpeter equation, in the DFT code, from r²SCAN's states on its structure from r²SCAN. Spin–orbit coupling, phonons and the ions' screening are left out."], "by_quantity": ["optical gap: G₀W₀ and the Wannier–Mott model, for the lowest exciton, which may be dark or indirect; estimated for the indirect exciton, with the direct one at 1.56 eV, and with the binding by the Wannier–Mott model"], "in_general": "The lowest singlet exciton's binding energy is taken off G₀W₀'s gap from r²SCAN. Spin–orbit coupling, phonons and the ions' screening are left out. The result missed 45 measured optical gaps above 3 eV by 0.4 eV on average, against HSE06's 0.8. It averaged 0.3 eV too low above 5 eV. Those tests extrapolated the basis, where this calculation takes the DFT code's correction for it, and their errors needn't hold where compact d or f levels form a band edge. The DFT code calculates the quasiparticle levels and solves the equation. Our own scripts extrapolate both in k-points, apply the DFT code's correction for the incomplete basis, subtract the binding from the gap, and use the Wannier–Mott formula for an exciton that is too wide.", "caveats": ["No parameter was fitted to measurement, but r²SCAN is G₀W₀'s usual start here because it came nearest to measured gaps in tests, which may have included this crystal."]}, "notes": ["Optical gap by G₀W₀, with the Wannier–Mott model in place of the Bethe–Salpeter equation, in the DFT code, from r²SCAN's states on its structure from r²SCAN. Spin–orbit coupling, phonons and the ions' screening are left out."], "caution": "Some of these results are doubtful; see the notes after them.", "structure": {"cell": {"a": 5.29, "b": 11.503, "c": 13.614}, "sites": [["Tl", "8j", 0.2364, 0.3789, 0], ["Cu", "8g", 0, 0.2748, 0.25], ["Sn", "4a", 0, 0, 0.25], ["S", "16k", 0.2328, 0.1308, 0.1448]], "relaxed_in": "r²SCAN", "starting_structure": "a measured one from the Crystallography Open Database"}, "values": {"optical_gap_by_G₀W₀_and_the_Wannier–Mott_model_in_eV": "1.15 (estimated for the indirect exciton, with the direct one at 1.56 eV, and with the binding by the Wannier–Mott model)", "energy_of_the_lowest_direct_exciton_by_G₀W₀_and_the_Wannier–Mott_model_in_eV": 1.56, "excess_of_the_least_direct_gap_over_the_band_gap_by_G₀W₀_before_the_exciton_in_eV": 0.4, "binding_energy_of_the_exciton_that_the_optical_gap_counts_in_eV": "0.05 (by the Wannier–Mott model)", "band_gap_by_G₀W₀_before_the_exciton_in_eV": 1.2, "is_found_to_have_a_dark_or_weak_lowest_exciton_with_no_bright_line_within_0.4_eV_(counted_as_no_if_its_brightness_isn't_calculated)": false}, "notes_on_the_results": {"notes": ["Band gap by G₀W₀: 1.20 eV, indirect, from a point near k = (0.35, 0, 0) to Γ. The least direct gap is 1.61 eV, at Γ. Here k is in the reciprocal axes of the conventional cell.", "The exciton is too wide for the equation's k-meshes, so its binding there isn't settled. The Wannier–Mott model stands in, with r²SCAN's masses and an electronic permittivity of 9.36 by perturbation theory. It gives a binding energy of 0.05 eV. The exciton's brightness isn't calculated.", "Optical gap: 1.15 eV, with a numerical error of about 0.25 eV. That error's share from the basis isn't measured for this crystal, but is taken as 40% of G₀W₀'s correction for it, and at least 0.25 eV. The optical gap is an estimate of the indirect exciton's energy. Only the direct exciton is calculated, which lies at 1.56 eV, and the indirect one is taken to be bound as strongly. Light makes an indirect exciton only with a phonon, so absorption begins weakly.", "The compact d levels of Cu converge very slowly with the basis in GW, so where they form a band edge, the gap rests on the DFT code's correction for that basis, and may be off by a few tenths of an eV. Spin–orbit coupling narrows r²SCAN's gap by 0.11 eV, which isn't included."], "on_the_method": {"caveats": ["The exciton is too wide for the equation's k-meshes, so its binding there isn't settled. The Wannier–Mott model stands in, with r²SCAN's masses and an electronic permittivity of 9.36 by perturbation theory. It gives a binding energy of 0.05 eV.", "The optical gap is an estimate of the indirect exciton's energy.", "The compact d levels of Cu converge very slowly with the basis in GW, so where they form a band edge, the gap rests on the DFT code's correction for that basis, and may be off by a few tenths of an eV."], "uncertainty_of_the_calculation": {"optical gap": "0.25 eV"}}}, "run_times": {"this_calculation": ["G₀W₀@r²SCAN quasiparticle energies with their ground state (18 atoms, 9 k-points, 1,042 bands, 100 eV screening cutoff): 65 s on 4 vCPUs (Intel Xeon).", "G₀W₀@r²SCAN quasiparticle energies with their ground state (18 atoms, 20 k-points, 1,042 bands, 100 eV screening cutoff): 27 s on 16 vCPUs (AMD EPYC).", "G₀W₀@r²SCAN quasiparticle energies without the basis correction, with their ground state (18 atoms, 20 k-points, 1,042 bands, 100 eV screening cutoff): 91 s on 16 vCPUs (Intel Xeon).", "G₀W₀@r²SCAN quasiparticle energies with the basis correction, with their ground state (18 atoms, 20 k-points, 622 bands, 100 eV screening cutoff): 1.7 min on 16 vCPUs (Intel Xeon).", "r²SCAN single point with band energies, 2 runs (18 atoms, 72 k-points): 20 s (bands at 1 k-point) and 21 s (bands at 3 k-points) on 4 vCPUs (Intel Xeon).", "r²SCAN single point with band energies, 2 runs (18 atoms, 135 k-points): 7 s (bands at 12 k-points) and 12 s (bands at 53 k-points) on 16 vCPUs (AMD EPYC).", "r²SCAN DFPT permittivity and Born charges with their ground state (18 atoms, 135 k-points, 360-point k-mesh for the field's response in a reduced basis): 11 min on 16 vCPUs (AMD EPYC).", "BSE@r²SCAN singlet and triplet excitons with their ground state and RPA screening, 3 runs (18 atoms, 14 valence and 3 conduction bands, 333 empty bands in the screening, 50 eV screening cutoff): from 70 s (24 k-points) to 2.7 min (45 k-points) on 16 vCPUs (AMD EPYC), summing to 5.2 min.", "r²SCAN+SOC single point with band energies (18 atoms, 45 k-points, with a search for the band edges over many further k-points): 19 s on 16 vCPUs (AMD EPYC).", "Together these used 5.5 vCPU-hours."]}}